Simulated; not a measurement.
{"formula": "LaNi3Al9", "space_group": "R32", "property": "surface energy and work function", "of": {"face": "(1 0 -1 1)", "terminations": ["half a plane of Al, with Al at 0.31 Å and Ni at 0.48 Å beneath it as cut", "half a plane of Al, with Al at 0.31 Å and Ni at 0.48 Å beneath it as cut"]}, "method": {"name": "r²SCAN on a slab", "program": "dft", "known_error": "In our r²SCAN tests, work functions were 0.2 eV too low on average and up to 0.7 (37 faces of 16 crystals), and five elements' mean surface energies within 21% of measurement; compounds' are untested."}, "notes": ["The slab has no spin, so any moment that Ni would take up at the face is left out.", "The surface stress is rough: in our test on one face of a metal, it went from 0.8 to 1.9 N/m with the mesh and the thickness.", "The cut leaves half of one plane on each side, and a face that ends in a whole plane can have very different values.", "The cut breaks 14.4 Al–Al (2.76 to 2.83 Å), 13.0 Ni–Al (2.31 to 2.59 Å), 8.7 La–Al (3.04 to 3.16 Å) and 5.8 La–Ni (3.34 Å) bonds per nm², for the two new faces together.", "The slab's two sides end in the same planes, but their atoms may lie differently, so its energy and stress are their means, and any pair of numbers has one for each.", "The slab is bare and stoichiometric. A learned potential (PET-OMat) chose its cut and starting positions, from which r²SCAN relaxed it, with its middle held. A reconstruction may have been missed, and no other thickness was tried."], "structure": {"cell": {"a": 7.328, "c": 27.677}, "sites": [["La", "6c", 0, 0, 0.1667], ["Ni", "18f", 0, 0.6613, 0.4169], ["Al", "6c", 0, 0, 0.0506], ["Al", "6c", 0, 0, 0.2828], ["Al", "6c", 0, 0, 0.3848], ["Al", "9d", 0.6658, 0, 0], ["Al", "9e", 0.797, 0, 0.5], ["Al", "18f", 0, 0.3257, 0.4287]], "relaxed_in": "r²SCAN", "starting_structure": "a guess, made by putting other elements into another crystal's structure, and relaxing or resizing it with learned potentials", "slab": {"atoms": 104, "thickness_A": 12.4, "surface_cell": {"a": 10.15, "b": 14.51, "gamma": 109.6}}}, "values": {"mean_surface_energy_J_per_m2": 1.58, "work_function_eV": [3.97, 3.95], "mean_tensile_surface_stress_averaged_over_directions_N_per_m": 1.5, "outer_atoms_move_out_from_slab_middle_A": [{"Al": -0.7}, {"Al": -0.7}]}, "ground_state": {"method": "r²SCAN", "program": "dft", "energy_above_hull_meV_per_atom": 14, "magnetic_order": "none"}, "notes_on_the_results": {"notes": ["Another cut of this face gives 1.56 J/m², as the mean of its two sides."]}, "run_times": {"this_property": ["The learned potential PET-OMat, first guess at the structure, which DFT may not use (26 atoms): 7 s on 4 vCPUs (AMD EPYC).", "The learned potential PET-OMat, screening and relaxations of candidate slabs, 4 runs: from 1.9 min (at most 200 atoms, 2 faces) to 5.1 min (at most 112 atoms, 12 faces) on 16 vCPUs (AMD EPYC), summing to 12 min.", "r²SCAN relaxation in a fixed cell, 6 runs (cell with vacuum): from 70 s (52 atoms, 25 k-points, 5 steps) to 7.7 min (104 atoms, 10 k-points, 6 steps) on 16 vCPUs, summing to 21 min.", "r²SCAN single point, 12 runs: from 18 s (26 atoms, 8×8×8 k-mesh) to 8.4 min (104 atoms, 24 k-points, cell with vacuum) on 16 vCPUs, summing to 51 min.", "Together these used 22 vCPU-hours.", "These runs were for 6 cuts of its faces together."]}}